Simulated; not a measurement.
{"step": "CH3C(C)NH* → CH3CNH* + C*", "face": "Pt(111)", "about": "Part of a network of reactions for the thermal atomic layer deposition of Pt on itself. The slab was cut from the crystal at rev-vdW-DF2's lattice (a = 3.954 Å), and is 6.8 Å thick, with its lowest 50% of atoms held. In rev-vdW-DF2's tests of this slab with Cl, CO and an adatom, a finer k-mesh than the energies' moved an energy of adsorption by up to 0.02 eV (1.5%), a wider cell (where the site was the same) by 0.03 eV (1.7%), and more held layers by 0.04 eV (2.7%), where the percentages are of those energies' mean size.", "method": "Plane-wave PAW DFT in our DFT code. rev-vdW-DF2 made the structures and vibrations, from starts that learned potentials proposed, and r²SCAN+rVV10, optB88-vdW and RPBE are single points on those structures. optB88-vdW is close kin to rev-vdW-DF2, so their agreement shows little, and RPBE has no dispersion, so it binds large fragments too weakly. A star marks what is adsorbed. Each fragment is alone in its cell on a clean face, where a film that grows is crowded and rough. Energies are electronic, with no zero-point energy unless they say so. The slab is Pt76, with its lowest 38 atoms held, in a cell of 1.29 nm² by 25 Å, with a dipole correction. Its k-mesh is 2×2 shifted for structures and 3×3 shifted for energies, which are extrapolated from a Gaussian smearing of 0.2 eV. Each energy had a search for lower electronic states. rev-vdW-DF2's also tested for a magnet, and the other methods have spin only where it found one. Wavenumbers are with the slab held still, so by the reduced mass the stretch of a bond to one of its atoms is too low, by up to about half where that atom is much the lighter. Reactants and products are each at their lowest found, and apart, from runs that aren't among those timed here. Atoms count as bonded within 1.22 times the sum of their covalent radii plus 0.1 Å, and hollows of different stacking aren't told apart.", "search": "The learned potential PET-MAD began 18 scans and 40 guesses with the bonds half made, and refined the lowest, which it also tried at 24 other places. Another learned potential climbed from 32 copies of the lowest tops. DFT tried 2 of the lowest paths, and a lower one may exist. Moves between sites and conformers are taken to be faster than the step. One calculator jumped between all these structures, which is the likely cause of any warning on its trajectory's energy.", "known_errors": ["Against 15 barriers of small molecules on Ru, Rh, Ir and NiAl, derived from measurements (three are those of functionals that match molecular beams, one of them RPBE), the mean absolute error was 0.41 eV (46% of the mean size) in rev-vdW-DF2, 0.50 (55%) in r²SCAN+rVV10, 0.35 (39%) in optB88-vdW and 0.16 (18%) in RPBE. On average rev-vdW-DF2 put the 7 from the gas 0.56 eV (77%) too low, the 5 splittings on the surface 0.29 eV (31%) too low and the 3 recombinations 0.28 eV (22%) too high. In rev-vdW-DF2, 29 differences between them of over 0.2 eV (0.87 on average) were 58% off, and 86% had the right sign. So rev-vdW-DF2 missed our pass mark (0.2 eV and 25%, with differences under 50% off and 85% right in sign). RPBE met it. Trends between faces are barely tested. No measured case had a halogen, a precursor or a large ligand, or was on Mo or a silicide.", "A random 162 steps were searched again on PET-MAD alone, about three times as hard and from another seed. In rev-vdW-DF2 its top was over 0.1 eV lower (about 14% of a typical barrier) in 24, and that much higher in 11. Only 10 of the lower ones were converged saddles that lead to the products, and those were at most 0.5 eV lower.", "As a test of the program alone, VASP made r²SCAN+rVV10 single points on the same structures for 1099 steps of smaller fragments without spin. Its barriers differed from our DFT code's by a mean 0.004 eV (0.6% of their mean size), and by at most 0.03."], "outcome": "The top is a saddle that was converged on DFT's forces, with a negative curvature along its mode. DFT relaxations from its two sides gave the structures before and after it. Those could stop at 0.05 eV/Å, so either may be a shelf and no true minimum.", "top_above_the_reactants_eV": {"rev-vdW-DF2": 0.97, "r²SCAN+rVV10": 0.91, "optB88-vdW": 1.05, "RPBE": 1.13, "range": "0.22 eV, 22% of their mean size (0.14 eV without RPBE)"}, "reaction_energy_eV": {"rev-vdW-DF2": -0.14, "r²SCAN+rVV10": -0.35, "optB88-vdW": -0.1, "RPBE": -0.01, "range": "0.34 eV, 227% of their mean size (0.25 eV without RPBE)", "signs": "too near zero to tell"}, "rates": {"about": "By transition-state theory, at kT/h over the highest in free energy of the top and the two sides, with no tunnelling, diffusion or count of equivalent paths. Where two fragments meet, a constant is per site, and is to be multiplied by both coverages. The adsorbate's atoms vibrate harmonically on a rigid slab, with imaginary modes and those under 50 cm⁻¹ raised to that, which understates the entropy of what is loosely bound.", "°C": [200, 300, 400], "forward": {"rev-vdW-DF2_zero_point_change_to_the_top_eV": -0.07, "rev-vdW-DF2_prefactor_over_the_top_at_300_°C_per_s": "4.0e+12", "log10_rate_constant_per_s": {"rev-vdW-DF2": [3.0, 4.7, 5.9], "r²SCAN+rVV10": [3.6, 5.3, 6.4], "optB88-vdW": [2.1, 4.0, 5.3], "RPBE": [1.3, 3.3, 4.7], "range": [2.3, 2.0, 1.7], "range_without_RPBE": [1.5, 1.3, 1.1]}}, "backward": {"rev-vdW-DF2_zero_point_change_to_the_top_eV": -0.04, "rev-vdW-DF2_prefactor_over_the_top_at_300_°C_per_s": "3.8e+12", "log10_rate_constant_per_s": {"rev-vdW-DF2": [1.1, 3.1, 4.6], "r²SCAN+rVV10": [-0.5, 1.8, 3.4], "optB88-vdW": [0.7, 2.8, 4.3], "RPBE": [0.8, 2.9, 4.4], "range": [1.6, 1.3, 1.2], "range_without_RPBE": [1.6, 1.3, 1.2]}}}, "in_rev-vdW-DF2": {"apart": {"CH3C(C)NH*": "C to 3 Pt; N to 1 Pt", "CH3CNH*": "C to 1 Pt; N to 1 Pt", "C*": "C to 3 Pt"}, "along_the_path": {"before": {"eV_against_the_top_on_the_structures_mesh": -0.97, "parting_C1–C2_Å": 1.47, "bonded": "C to 3 Pt; N to 1 Pt"}, "top": {"eV_against_the_top_on_the_structures_mesh": 0.0, "parting_C1–C2_Å": 1.97, "bonded": "C to 3 Pt; C to 1 Pt; N to 1 Pt"}, "after": {"eV_against_the_top_on_the_structures_mesh": -0.58, "parting_C1–C2_Å": 2.82, "bonded": "C to 3 Pt; C to 1 Pt; N to 1 Pt"}}, "at_the_top": {"bonds_to_the_slab_Å": {"C1–Pt(s)": [1.92, 1.93, 2.04], "C2–Pt(s)": [2.06], "N7–Pt(s)": [2.04]}, "own_bonds_Å": {"C2–C3": 1.49, "C3–H4": 1.1, "C3–H5": 1.1, "C3–H6": 1.1, "C2–N7": 1.31, "N7–H8": 1.02}, "bader_charge_e": -0.22, "bader_charges_e": {"C1": -0.28, "C2": 0.56, "C3": 0.04, "H4": 0.03, "H5": 0.05, "H6": 0.05, "N7": -1.06, "H8": 0.4}, "work_function_eV": {"clean": 5.95, "with_it": 5.01}, "d_band_centre_of_the_bonded_atoms_when_clean_eV": -2.18, "largest_move_of_a_slab_atom_Å": 0.24, "wavenumbers_cm-1": "417i 119 145 168 231 313 386 405 522 557 604 634 945 987 1033 1204 1344 1398 1417 1452 2929 2990 3040 3385", "structure_Å": "C1 0.00 0.00 0.93; C2 -1.40 0.88 2.00; C3 -0.88 1.55 3.23; H4 -1.05 0.93 4.12; H5 0.19 1.76 3.13; H6 -1.40 2.51 3.36; N7 -2.50 0.17 1.97; H8 -3.01 -0.03 2.84; Pt(s) 1.74 0.30 0.14; Pt(s) -0.59 -1.58 0.02; Pt(s) -1.01 1.56 0.10; Pt(s) -3.17 -0.31 0.11"}}, "run_times": ["a search for a fragment's poses with the learned potential PET-MAD (84 atoms): 558 s on 16 vCPUs (AMD EPYC).", "a search for a step's saddles with the learned potential PET-MAD (84 atoms): 1,631 s on 16 vCPUs (AMD EPYC).", "rev-vdW-DF2 search for a saddle and its ends in our DFT code, with the learned potential PET-MAD choosing the steps (84 atoms): 1,448 s on 16 vCPUs (Intel Xeon).", "rev-vdW-DF2 relaxation of a slab in our DFT code (76 atoms): 85 s on 16 vCPUs (Intel Xeon).", "rev-vdW-DF2 single point on a slab in our DFT code, with a search for lower electronic states, 3 runs (76 to 84 atoms): 26 to 1,045 s each on 16 vCPUs (AMD EPYC, Intel Xeon).", "r²SCAN+rVV10 single point on a slab in our DFT code, with a search for lower electronic states, 2 runs (76 to 84 atoms): 201 to 1,258 s each on 16 vCPUs (AMD EPYC, Intel Xeon).", "optB88-vdW single point on a slab in our DFT code, with a search for lower electronic states, 2 runs (76 to 84 atoms): 106 to 112 s each on 16 vCPUs (AMD EPYC, Intel Xeon).", "RPBE single point on a slab in our DFT code, with a search for lower electronic states, 2 runs (76 to 84 atoms): 88 to 208 s each on 16 vCPUs (Intel Xeon).", "searches for saddles and their ends with a learned potential, and not DFT (84 atoms): 51 s on one shared H100.", "rev-vdW-DF2 force constants of an adsorbate by finite differences in our DFT code, 2 runs (84 atoms): 628 to 1,317 s each on 16 vCPUs (AMD EPYC, Intel Xeon)."]}